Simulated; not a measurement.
{"formula": "AgTa(AsO4)2", "space_group": "P-3m1", "property": "spin–orbit splittings at the band edges", "method": {"name": "r²SCAN with spin–orbit coupling", "program": "dft", "known_error": "In our tests on 11 semiconductors with no atom heavier than tellurium, r²SCAN's split-off energies were typically 5% under the measured ones (in Carrier and Wei, arXiv:cond-mat/0403409), while its gaps are usually too narrow, and its spin splittings have had only one test against measurement (Sakano et al., arXiv:1205.3005)."}, "notes": ["The bands, and so the gap, were made self-consistent with spin–orbit coupling, with no atom moved.", "The crystal has an inversion, which with time reversal keeps every level twofold, so no band's spins are split.", "The remaining notes are on the crystal's structure and ground state.", "r²SCAN puts Cu's and Ag's filled d levels too high, so such a compound's gap is typically 0.8 to 1.5 eV too narrow, and can close.", "With spin–orbit coupling a gap in r²SCAN is usually too narrow, so it needn't be nearer the real one than the gap without."], "caution": "Some of these results are doubtful; see the notes after them.", "values": {"r²SCAN_gap_without_the_coupling_eV": 3.39, "r²SCAN_gap_with_the_coupling_eV": 3.27, "valence_top_at": "L", "conduction_bottom_at": "A", "valence_spin_splitting_meV": 0, "valence_spin_splitting_coefficient_α_eV_Å": 0, "conduction_spin_splitting_meV": 0, "conduction_spin_splitting_coefficient_α_eV_Å": 0}, "structure": {"cell": {"a": 5.405, "c": 6.601}, "sites": [["Ag", "1a", 0, 0, 0], ["Ta", "1b", 0, 0, 0.5], ["As", "2d", "1/3", "2/3", 0.2171], ["O", "2d", "1/3", "2/3", 0.971], ["O", "6i", 0.1675, 0.8325, 0.3228]], "relaxed_in": "r²SCAN", "starting_structure": "a calculated one from the Alexandria database"}, "ground_state": {"method": "r²SCAN", "program": "dft", "energy_above_hull_meV_per_atom": 75, "magnetic_order": "none"}, "notes_on_the_results": {"notes": ["Without the coupling, the valence edge at L has three levels within 138 meV. With it, the second pair of levels there lies 88 meV lower than the first, and the third 205 meV lower. The closest fit to one threefold level has a split-off energy of 132 meV. That doesn't count as a value, since without the coupling another level lies only 277 meV beyond them, and may be among those pairs.", "Without the coupling, the conduction edge at A has three levels within 577 meV. With it, the second pair of levels there lies 556 meV higher than the first, and the third 795 meV higher. The closest fit to one threefold level has a split-off energy of 419 meV. That doesn't count as a value, since levels so far apart may be unrelated, and fit by chance."]}, "run_times": {"this_property": ["r²SCAN+SOC single point with band energies (12 atoms, 72 k-points, with a search for the band edges over many further k-points): 9 s on 16 vCPUs (AMD EPYC)."]}}